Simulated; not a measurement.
{"formula": "CaZrPd2", "space_group": "P4/mmm", "property": "plasma frequency and Fermi velocity", "method": {"name": "r²SCAN", "program": "The DFT code and BoltzTraP2 26.3.1", "known_error": "In our tests on 28 metals, its plasma frequencies missed the measured ones by 13% in the median and were mostly too high, most of all in the magnets Fe and FeSn, at 1.7 and 2.6 times the measured."}, "notes": ["BoltzTraP2 interpolated the bands from 550 irreducible k-points. The sums over the Fermi surface are at 300 K, without spin–orbit coupling. The plasma frequency is Drude's, unscreened. All electrons are taken to have one mean free path λ, which isn't calculated. Correlations that make electrons heavier are left out."], "values": {"plasma_frequency_eV": 4.6, "rms_fermi_velocity_1e5_m_per_s": 5.18, "resistivity_times_mean_free_path_1e-16_ohm_m2": 12.8, "lowest_plasma_frequency_eV": 3.91, "highest_plasma_frequency_eV": 4.91, "resistivity_times_mean_free_path_along_best_axis_1e-16_ohm_m2": 11.8, "resistivity_times_mean_free_path_along_worst_axis_1e-16_ohm_m2": 15.3}, "structure": {"cell": {"a": 3.395, "c": 7.153}, "sites": [["Ca", "1a", 0, 0, 0], ["Zr", "1b", 0, 0, 0.5], ["Pd", "2h", 0.5, 0.5, 0.296]], "relaxed_in": "r²SCAN", "starting_structure": "a calculated one from the Open Quantum Materials Database"}, "ground_state": {"method": "r²SCAN", "program": "dft", "energy_above_hull_meV_per_atom": 1, "magnetic_order": "none"}, "notes_on_the_results": {"notes": ["The plasma frequency is 4.91 eV in the ab plane and 3.91 along c, with a root mean square of 4.60. On their own k-mesh, these sums have 0.62 states per eV and atom at the Fermi level.", "The resistivity times λ is 11.8 × 10⁻¹⁶ Ω m² in the ab plane and 15.3 along c, with a harmonic mean of 12.8."]}, "run_times": {"this_property": ["r²SCAN single point with band energies, 5 runs (4 atoms, 512 k-points): from 12 s (bands at 105 k-points) to 18 s (bands at 550 k-points) on 4 vCPUs (AMD EPYC), summing to 75 s.", "BoltzTraP2, band interpolation and Boltzmann transport, 3 runs (4 atoms): from 6 s (3 bands, 105 irreducible k-points) to 12 s (4 bands, 550 irreducible k-points) on 4 vCPUs (Intel Xeon), summing to 24 s.", "Together these used 6.6 vCPU-minutes."]}}